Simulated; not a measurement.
{"formula": "Li4RuIrO6", "space_group": "C2", "property": "band gap", "method": {"name": "HSE06, without phonons or spin–orbit coupling", "program": "dft", "known_error": "In our one test on a magnet of a 4d or 5d metal HSE06's gap was about 2 eV wider than the measured one, and in 44 magnetic insulators of 3d metals it missed by 0.7 eV on average."}, "notes": ["Whether the gap is direct is judged in the zone of the magnetic cell, which is twice as large as the crystal's primitive cell and folds its bands.", "HSE06 with spin–orbit coupling isn't set up here for magnets.", "Spin–orbit coupling, which is left out, may change this gap.", "The remaining notes are on the crystal's structure and ground state.", "The ground state's two gaps alone don't show whether spin–orbit coupling has inverted the bands.", "The magnetic orders were compared without spin–orbit coupling, which is strong on Ru and Ir, and can change which is lowest.", "r²SCAN can choose the wrong magnetic order, or give one to a crystal that really has none."], "caution": "Some of these results are doubtful; see the notes after them.", "structure": {"cell": {"a": 5.054, "b": 8.748, "c": 5.123, "beta": 109.17}, "sites": [["Li", "2a", 0, 0, 0], ["Li", "2a", 0, 0.3185, 0], ["Li", "2a", 0, 0.6582, 0], ["Li", "2b", 0, 0.1585, 0.5], ["Ru", "2b", 0, 0.8254, 0.5], ["Ir", "2b", 0, 0.4918, 0.5], ["O", "4c", 0.2381, 0.6626, 0.7381], ["O", "4c", 0.2435, 0.9854, 0.7373], ["O", "4c", 0.2444, 0.8271, 0.2644]], "relaxed_in": "r²SCAN", "starting_structure": "a calculated one from the Open Quantum Materials Database"}, "values": {"band_gap_eV": 1.06, "gap_type": "indirect", "least_direct_gap_eV": 1.14, "band_gap_with_spin_orbit_eV": null}, "ground_state": {"method": "r²SCAN", "program": "dft", "energy_above_hull_meV_per_atom": 17, "band_gap_eV": 0.33, "band_gap_with_spin_orbit_eV": 0.17, "magnetic_order": "antiferromagnetic"}, "notes_on_the_results": {"notes": ["HSE06 can hold up moments and open a false gap in a compound of a 4d or 5d metal that is really a metal, as many ruthenates and molybdates are."]}, "run_times": {"this_property": ["HSE06 single point with band energies (24 atoms, 32 k-points, bands at 10 k-points, spin-polarised): 52 s on 16 vCPUs (AMD EPYC)."]}}